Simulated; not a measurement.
{"formula": "Ni2AuSe4", "space_group": "P-1", "property": "orbital make-up of the electronic states", "method": {"name": "r²SCAN, with Löwdin's projections of the states", "program": "our DFT code", "known_error": "In our tests on 61 crystals, our DFT code and VASP agreed within 0.05 eV on a centre and 1 point on a share nine times in ten, but another choice of orbitals often changes a share by 10 to 60% of itself, and typically moves a centre by 0.1 eV, or by 0.3 for an early metal's d and 0.7 for a metal's p."}, "notes": ["Our DFT code projects the states on free atoms' orbitals, made orthogonal by Löwdin's method, and our own script averages over energy, so counts and shares are approximate.", "A shell's centre is the mean energy of the middle 80% of its filled states, over all its element's atoms, and its marks are the means around their 10% and 90% points. Its count includes its share of the bonds, so a formally empty shell has one too.", "Energies are from the Fermi level, and states are counted down to −12 eV, or −17 for Se 4p. A shell may have gaps between its marks, so its centre is a mean and needn't be a level. Weight in a distant band can pull a mark far out, and the centre too.", "Densities of states are of both spins, and are converged to about 5%, except beside narrow peaks and in dips. Those at the Fermi level are averaged over about 0.1 eV, so beside a steep edge they take in its tail.", "The rest of the states lies in shells that aren't named, such as most elements' outer s, or in no orbital, as between the atoms. Most metals' empty p shells aren't projected on, so their neighbours' counts and shares take in part of that weight.", "These states are calculated without spin–orbit coupling, which would split Au 5d and Se 4p."], "structure": {"cell": {"a": 3.838, "b": 6.381, "c": 6.491, "alpha": 79.15, "beta": 78.64, "gamma": 84.69}, "sites": [["Ni", "2i", 0.3514, 0.4624, 0.2878], ["Au", "1a", 0, 0, 0], ["Se", "2i", 0.1745, 0.6833, 0.5367], ["Se", "2i", 0.4599, 0.2604, 1.0095]], "relaxed_in": "r²SCAN", "starting_structure": "a calculated one from the Alexandria database"}, "values": {"filled_shells": {"Ni 3d": {"electrons_per_atom": 8.7, "centre_eV": -2.22, "lower_mark_eV": -4.1, "upper_mark_eV": -0.8}, "Au 5d": {"electrons_per_atom": 9.4, "centre_eV": -4.55, "lower_mark_eV": -6.3, "upper_mark_eV": -3.0}, "Se 4p": {"electrons_per_atom": 4.4, "centre_eV": -3.79, "lower_mark_eV": -6.3, "upper_mark_eV": -0.9}}, "states_at_the_fermi_level_per_eV_per_atom": 0.59, "mean_states_per_eV_per_atom_in_ranges_from_the_fermi_level": {"−1.5 to 0 eV": 0.76, "−0.3 to 0 eV": 0.54, "0 to 0.3 eV": 0.55, "0 to 1.5 eV": 0.55}, "shares_at_the_fermi_level_percent": {"Se 4p": 49, "Ni 3d": 39, "Au 5d": 6, "the rest": 6}, "states_at_the_fermi_level_per_eV_per_atom_of_its_element": {"Ni 3d": 0.79, "Au 5d": 0.25, "Se 4p": 0.51}}, "ground_state": {"method": "r²SCAN", "program": "our DFT code", "energy_above_hull_meV_per_atom": 85, "magnetic_order": "none"}, "notes_on_the_results": {"notes": ["Within 1.5 eV of the Fermi level the density of states, per eV and atom and averaged over about 0.1 eV, is highest (1.13) at −1.30 eV. Within 1.5 eV of the Fermi level it is lowest (0.38) at +0.65 eV."]}, "run_times": {"this_property": ["Our DFT code, r²SCAN single point with density of states (7 atoms, 360 k-points, 2,178-point k-mesh for the density of states): 88 s on 16 vCPUs (Intel Xeon)."]}}